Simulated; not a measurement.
{"formula": "In3Al5O12", "space_group": "Ia-3d", "property": "lattice thermal conductivity", "of": {"temperature_K": 600}, "method": {"name": "the phonons' Boltzmann equation with three-phonon, four-phonon and isotope scattering, and wave-like tunnelling between branches, on forces from r²SCAN", "program": "The DFT code, phono3py 4.13 and FourPhonon 1.3, with our own scripts for the force constants", "known_error": "In our test of r²SCAN near 300 K on 7 crystals with such strongly damped phonons, it was typically a factor of 1.4 from the measured value, and mostly too low."}, "notes": ["The crystal is taken as perfectly ordered, and any mixing of its elements on one kind of site, as in a solid solution, would usually lower the conductivity, and greatly if their masses differ widely.", "The conductivity is a mean over directions, for the perfect lattice as it is at 0 K, whether or not that survives to this temperature.", "The force constants were fitted to the forces in 18 randomly displaced supercells, with Born charges found by perturbation theory with r²SCAN.", "The strongest bonds set the cubic forces' share, which says little of a loosely held atom.", "The carriers' medians are weighted by the heat that each mode carries, and that of the free path needn't be the product of the other two. These medians follow whichever modes still carry the heat, so more scattering can raise them.", "Branches are counted from the lowest at each wavevector.", "The phonons' mesh has 125 wavevectors, and a listed mode's share of the heat is that of all its equivalent wavevectors together. The modes nearest Γ also stand for the longer waves that the mesh misses, so their shares, and those of the lowest frequencies, depend on the mesh. The four-phonon rates are sampled at random, so the lifetime and share of a mode that is scattered mostly that way can be far off.", "Tunnelling between branches is in the conductivity, and is left out of the shares of the heat and of the medians.", "Wavevectors q are in the reciprocal axes of the conventional cell.", "The remaining notes are on the crystal's structure and ground state.", "The gap in r²SCAN is typically 20 to 30% too narrow, by our tests."], "caution": "Some of these results are doubtful; see the notes after them.", "structure": {"cell": {"a": 11.834}, "sites": [["In", "24c", 0.125, 0, 0.25], ["Al", "16a", 0, 0, 0], ["Al", "24d", 0.375, 0, 0.25], ["O", "96h", 0.0287, 0.0521, 0.6499]], "relaxed_in": "r²SCAN", "starting_structure": "a calculated one from the Alexandria database"}, "values": {"conductivity_W_per_m_K": 2.5, "isotopically_pure_conductivity_W_per_m_K": 2.6, "conductivity_in_100_nm_grains_W_per_m_K": 2.4, "frequency_below_which_heat_is_carried_in_100_nm_grains_cm-1": {"50%": 62, "90%": 428}, "percent_of_heat_by_the_lowest_three_branches_in_100_nm_grains": 63, "lattice_thermal_diffusivity_mm2_per_s": 0.7, "isochoric_heat_capacity_MJ_per_m3_K": 3.6, "heat_carriers": {"median_free_path_nm": 11, "median_speed_km_per_s": 3.6, "median_lifetime_ps": 2.8, "percent_of_heat_capacity_that_carries_half_the_heat": 0.29}, "frequency_below_which_heat_is_carried_cm-1": {"50%": 59, "90%": 402}, "percent_of_heat_by_frequency_cm-1": {"0 to 100": 73, "100 to 200": 7, "200 to 300": 5, "300 to 400": 5, "400 to 500": 5, "500 to 600": 2, "over 600": 3}, "percent_of_heat_by_branch": {"1": 17, "2": 30, "3": 21, "4": 1, "5": 0, "6": 3, "7 to 240": 27}, "modes_that_carry_the_most_heat": [{"branch": 3, "at": "q = (1/5, 1/5, 0)", "equivalent_wavevectors": 12, "frequency_cm-1": 59, "speed_km_per_s": 7.0, "lifetime_ps": 3.6, "percent_of_heat": 16.9}, {"branch": 2, "at": "q = (1/5, 1/5, 0)", "equivalent_wavevectors": 12, "frequency_cm-1": 34, "speed_km_per_s": 4.1, "lifetime_ps": 9.8, "percent_of_heat": 16.0}, {"branch": 2, "at": "q = (2/5, 1/5, 1/5)", "equivalent_wavevectors": 24, "frequency_cm-1": 56, "speed_km_per_s": 3.6, "lifetime_ps": 3.4, "percent_of_heat": 6.3}, {"branch": 1, "at": "q = (1/5, 1/5, 0)", "equivalent_wavevectors": 12, "frequency_cm-1": 31, "speed_km_per_s": 3.7, "lifetime_ps": 4.3, "percent_of_heat": 5.9}, {"branch": 1, "at": "q = (2/5, 1/5, 1/5)", "equivalent_wavevectors": 24, "frequency_cm-1": 53, "speed_km_per_s": 3.3, "lifetime_ps": 2.8, "percent_of_heat": 4.4}, {"branch": 3, "at": "q = (2/5, 0, 0)", "equivalent_wavevectors": 6, "frequency_cm-1": 79, "speed_km_per_s": 5.8, "lifetime_ps": 2.6, "percent_of_heat": 3.5}, {"branch": 6, "at": "q = (2/5, 1/5, 1/5)", "equivalent_wavevectors": 24, "frequency_cm-1": 94, "speed_km_per_s": 4.1, "lifetime_ps": 1.2, "percent_of_heat": 3.0}, {"branch": 2, "at": "q = (3/5, 1/5, 0)", "equivalent_wavevectors": 24, "frequency_cm-1": 70, "speed_km_per_s": 3.1, "lifetime_ps": 2.4, "percent_of_heat": 2.8}], "heat_capacity_weighted_anharmonic_linewidth_percent_of_frequency": 6.6, "cubic_forces_at_classical_thermal_displacements_percent_of_harmonic": 18, "four_phonon_percent_of_heat_carrying_phonons_scattering": 17, "tunnelling_percent_of_conductivity": 65}, "ground_state": {"method": "r²SCAN", "program": "dft", "energy_above_hull_meV_per_atom": 48, "magnetic_order": "none"}, "notes_on_the_results": {"notes": ["The conductivity would be 8% higher without four-phonon scattering, and unchanged in the relaxation-time approximation.", "Our own correction for the longest sound waves, which phono3py's mesh samples poorly, gives 7% of the conductivity.", "The grains' walls are taken to scatter every phonon. The conductivity in grains includes 1.6 W/(m K) of tunnelling, which was calculated again with the walls' scattering added to the modes' widths.", "Tunnelling isn't calculated again for the mean values without four-phonon scattering and with one isotope of each element, but is held at 1.6 W/(m K).", "By the fitted force constants, the lowest optical mode at Γ is 94 cm⁻¹, with 86% of its kinetic energy on In; and the lowest mode of the waves that double the cell, at N, is 69 cm⁻¹, moving the atoms mostly across the wavevector, with 65% of its kinetic energy on In, 22% on O and 13% on Al. A mode can be low because its atoms are heavy, so these shares needn't show which atom is held most loosely.", "At 600 K its phonons are strongly damped. Heat then also shifts their frequencies, which is left out, and can change the value by a third or more.", "A separate calculation of its harmonic spectrum, by frozen waves, found no imaginary mode at its own wavevectors."]}, "run_times": {"this_property": ["Drawing of randomly displaced supercells: 4 s on 4 vCPUs (AMD EPYC).", "r²SCAN single point, 22 runs: from 22 s (240 atoms, 2 k-points) to 81 s (400 atoms, 2 k-points) on 16 vCPUs (AMD EPYC), summing to 14 min.", "r²SCAN DFPT permittivity and Born charges with their ground state (80 atoms, 3×3×3 k-mesh, further k-points of its own for the field's response): 43 s on 16 vCPUs (AMD EPYC).", "phono3py and FourPhonon, phonon Boltzmann transport with three-phonon scattering and randomly sampled four-phonon processes, after a fit of force constants to given forces (80 atoms, 125 three-phonon q-points): 12 min on 32 vCPUs (AMD EPYC).", "Together these used 11 vCPU-hours."]}}